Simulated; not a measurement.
{"film": "amorphous In–Ga oxide (In:Ga = 1:1)", "defect": "two H in an oxygen vacancy", "method": "Plane-wave PAW DFT in VASP 6.6.1, with the potentials In_d, Ga_d_GW, Zn, O and H, at 450 eV, in a periodic amorphous cell of about 72 metal atoms, made self-consistent at the one k-point (¼, ¼, ¼). Each run begins with a rough one in PBEsol, which in a charged cell gives a BRMIX warning, as it starts from neutral atoms. Every run is a single point at a structure that r²SCAN relaxed in our DFT code, in a cell that a learned potential had quenched. A defect's structure is a minimum from a search about one site. It needn't be the lowest there, nor its charge the stable one. The cell has one defect for about 100 O, and a uniform background cancels any charge. Its O are matched to the perfect film's by the least movement, which also names any vacant site, and a distance from the defect is from the nearest of that site and its H. r²SCAN and LAK are meta-GGAs, and HSE06 is a screened hybrid. A shift is a core electron's binding energy, as XPS sees it, less its element's mean in the perfect cell. An initial-state shift has no hole, and is that of the depth of r²SCAN's 1s level, for the metals too. A shift with the hole comes from the cost in total energy of taking an electron from one atom's O 1s, In 3d, Ga 2p or Zn 2p shell and out of the cell, while the valence electrons relax, without spin, and the atoms and the other core electrons are held. That cost less the 1s level's depth is set against its mean over eight O, or two atoms of that metal, drawn at random from the perfect cell, and the difference is added to the initial-state shift. A defect's cell is aligned with the perfect one on the levels of the half of the atoms that lie furthest from the defect. The atoms described are any hydroxyl's O, the nearest metal to any H on metal and, where electrons are trapped, the nearby metal or pair of metals whose spheres gain most s electrons in r²SCAN. Beside an H, those must also match the metals that hold the electrons in our DFT code. If that leaves no O or no metal, the most changed one is added, which is that within 4 Å whose 1s level the defect moves most, up or down. In, Ga and Zn count as bonded to O within 2.65, 2.35 and 2.5 Å, and to H within 2.45, 2.2 and 2.25, and H to O within 1.3.", "film's_making": "The film is modelled by 8 cubic, periodic and stoichiometric cells of 180 atoms, with no surface and no hydrogen of their own. A learned potential cooled each from a melt, at 10 K/ps from 1,900 to 700 K, at no pressure. r²SCAN relaxed the cells to zero pressure, though a cube keeps a shear stress of about 1 GPa, and aged them: it put a vacancy (neutral, and +2) or a proton at each O, or a hydride beside each metal atom, relaxed, undid that and relaxed again, and kept any form that was over 0.04 eV lower with no O–O or metal–metal bond. A wider search can still find lower ones. A sputtered or ALD film isn't made so, and its structure may differ.", "known_errors": "An initial-state shift can have the wrong sign beside a defect: in our first 450 or so defects, r²SCAN's hole added 0.4 to 1.0 eV at a hydroxyl, and took 0.3 to 1.0 eV from a metal with trapped electrons, 0.2 ± 0.1 from a hydride's metal and 0.1 ± 0.2 from an O beside a vacancy. Beside a charged defect that was alone, with no free carriers, the shifts would be roughly 0.2 eV higher for each positive charge and lower for each negative one, which can be 100% of them, and that isn't added. The few drawn atoms leave the zero of the shifts with a hole unsure by about 0.04 eV, or 8% of a shift of 0.5 eV. In five defects' cells, a cutoff of 600 eV or four k-points moved r²SCAN's shifts by at most 0.01 eV, or 2% of their mean size. Between gases, such shifts were within about 5% of those of PySCF with all electrons, though each metal had only two or three gases. No larger cell was tried, and no second code has repeated a film.", "lab_check": "Against hydroxyls' measured O 1s shifts in eight crystalline hydroxides and oxyhydroxides, r²SCAN's were 14% (0.16 eV) off on average, mostly too small, which passes our bar of 25%. LAK's and HSE06's were 12% off. In amorphous InGaZnO₄, ZnGa₂O₄ and ZnAl₂O₄, seven separations of O 1s from a metal's line, less the same in that metal's own oxide, were 92% (0.23 eV) off in r²SCAN, which misses that bar, though the sources themselves scatter by 0.1 to 0.3 eV. The shifts of metal–metal bonds in GaSe and InSe had the right sign and were 33% too small, but are too few for a test. No shift at a vacancy or a hydride was checked.", "series": "XPS shifts: pairs of H in oxygen vacancies in amorphous In–Ga oxide (In:Ga = 1:1)", "cell": {"name": "cell 1, site 140", "atoms_with_no_defect": "In36 Ga36 O108", "side_Å": 13.14, "film's_density_g/cm³": 6.02}, "charge": "+2", "hydrogen_is": "one H on metal and a hydroxyl", "metals_about_the_vacant_site_in_the_perfect_film": "InGa2", "atoms_within_4_Å_of_the_defect_or_described_below,_by_their_numbers_in_this_cell,_xyz_in_Å": "the vacant site: -0.17 -0.07 -0.04; H 179: 0.00 0.00 0.00; H 180: 2.35 -0.81 1.72; O 150: 2.57 -1.25 0.88; Ga 47: 0.97 -1.24 -0.13; O 103: 2.76 -1.05 3.46; In 24: 0.45 1.91 -0.42; Ga 66: 3.79 -2.46 2.53; O 174: -2.18 0.50 -1.11; O 125: -0.17 -0.57 2.45; In 16: 4.30 -0.25 0.08; O 95: 4.50 0.75 2.16; Ga 71: 0.92 -0.80 4.04; Ga 54: -2.52 -1.28 -0.76; Ga 37: 3.22 1.08 3.52; O 158: 2.50 1.09 -0.49; O 119: 1.29 -1.59 -1.93; O 176: 0.47 1.29 -2.45; O 91: 0.31 -2.76 0.62; O 133: -0.19 2.38 1.56; Ga 52: -1.03 1.05 2.56; O 122: 1.39 1.15 3.73; O 113: -2.39 -1.89 0.92; O 161: 5.26 -1.74 1.60; O 123: -1.61 -1.78 -2.27; In 22: -1.19 0.18 -3.09; Ga 44: -0.90 -2.35 2.23; O 136: 3.42 -4.01 1.55; O 172: 0.33 -2.64 3.79; O 118: -1.25 3.09 -0.90; In 20: 2.38 0.30 -2.57; O 168: -2.85 0.95 2.14; Ga 65: -3.20 2.01 -1.11; O 138: 3.97 -3.23 4.21", "atoms": [{"line": "O 1s of atom 150", "is": "a hydroxyl's O", "neighbours_(and_how_many_O_each_metal_has)": "Ga at 1.89 Å (3 O), In at 2.16 Å (7 O); H at 0.980 Å", "from_the_defect_Å": 0.98, "in_the_perfect_film": "Ga at 1.80 Å (4 O), Ga at 1.96 Å (5 O), In at 2.05 Å (7 O)", "moved_from_there_Å": 0.27, "initial-state_shift_in_r²SCAN_eV": 0.92, "of_which_the_change_from_the_perfect_film_eV": 1.42, "shift_with_the_hole_eV": {"r²SCAN": 1.63, "LAK": 1.75, "HSE06": 1.63}}, {"line": "Ga 2p of atom 47", "is": "the nearest metal to an H on metal", "neighbours": "O at 1.83, 1.86 and 1.89 Å; H at 1.58 Å; nearest metal Ga at 2.90 Å", "from_the_defect_Å": 1.58, "in_the_perfect_film": "O at 1.80, 1.84, 1.85 and 1.92 Å; nearest metal Ga at 2.88 Å", "moved_from_there_Å": 0.29, "initial-state_shift_in_r²SCAN_eV": 0.35, "of_which_the_change_from_the_perfect_film_eV": 0.63, "shift_with_the_hole_eV": {"r²SCAN": 0.17, "LAK": 0.19, "HSE06": 0.15}}], "other_atoms_within_4_Å": {"columns": "the atom (and its neighbours), its distance from the defect in Å, its initial-state shift in r²SCAN, and the change in that from the perfect film, in eV", "rows": ["O 103 (InGa3) 1.80 0.03 0.29", "In 24 (5 O and 1 H, was 6 O) 2.01 0.34 0.43", "Ga 66 (4 O, was 5 O) 2.34 0.13 0.40", "O 174 (InGa2, was In2Ga2) 2.34 0.14 -0.01", "O 125 (Ga3) 2.53 0.00 0.25", "In 16 (7 O) 2.61 0.07 0.27", "O 95 (In3Ga) 2.69 0.07 0.14", "Ga 71 (5 O) 2.72 0.25 0.20", "Ga 54 (4 O) 2.74 0.16 0.34", "Ga 37 (5 O) 2.75 -0.15 0.16", "O 158 (In4) 2.77 -0.21 0.01", "O 119 (In2Ga2) 2.81 0.01 0.18", "O 176 (In4) 2.81 0.43 0.08", "O 91 (Ga3) 2.82 0.03 0.20", "O 133 (In3Ga) 2.85 0.50 0.11", "Ga 52 (4 O) 2.95 -0.07 0.03", "O 122 (InGa2) 2.96 -0.22 0.14", "O 113 (InGa2) 3.03 0.17 0.01", "O 161 (In3Ga) 3.06 -0.27 0.40", "O 123 (In2Ga) 3.15 -0.34 0.07", "In 22 (6 O) 3.22 -0.10 -0.01", "Ga 44 (6 O) 3.30 -0.03 0.06", "O 136 (InGa2) 3.39 0.20 0.27", "O 172 (Ga3) 3.42 0.06 0.04", "O 118 (In2Ga2) 3.45 -0.05 -0.18", "In 20 (6 O) 3.52 -0.20 0.04", "O 168 (InGa2) 3.60 0.09 0.01", "Ga 65 (5 O) 3.83 -0.15 -0.06", "O 138 (InGa2) 3.84 -0.40 0.29"]}, "initial-state_shifts_in_r²SCAN_of_the_cell's_106_O_other_than_a_hydroxyl's": {"mean_change_from_the_perfect_film_of_the_18_within_4_Å_eV": 0.13, "greatest_eV": {"here": 1.12, "at_the_same_sites_in_the_perfect_film": 0.97}, "number_over_+0.8_eV": {"here": 4, "at_the_same_sites_in_the_perfect_film": 2}}, "rough_addition_to_the_shifts_beside_the_defect_if_it_were_alone,_with_no_background_or_free_carriers,_as_a_point_charge_in_the_film's_calculated_static_permittivity_eV": 0.4, "mean_seconds_for_one_hole_on_16_vCPUs,_with_the_last_two_starting_from_r²SCAN's_orbitals": {"the start in PBEsol": 251, "r²SCAN": 454, "LAK": 606, "HSE06": 2640}, "run_times": ["r²SCAN ground state, with core levels and field gradients, in VASP, 2 runs (180 to 181 atoms): 832 to 837 s each on 16 vCPUs (AMD EPYC, Intel Xeon).", "single points with a core hole in r²SCAN, then LAK, then HSE06, in VASP, 2 runs (181 atoms): 3,858 to 4,045 s each on 16 vCPUs (Intel Xeon).", "LAK ground state, with core levels and field gradients, in VASP (181 atoms): 1,013 s on 16 vCPUs (AMD EPYC).", "HSE06 ground state, with core levels and field gradients, in VASP (181 atoms): 2,832 s on 16 vCPUs (Intel Xeon)."]}